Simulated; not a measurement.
{"formula": "FeNbF6", "space_group": "P-1", "property": "relaxed structure and formation energy", "method": {"name": "r²SCAN+U (U = 2.5 eV on Fe)", "program": "dft", "known_error": "On oxides and halides with a U in our tests, it missed measured formation enthalpies by 0.03 eV per atom and volumes by 1% on average. Its competing phases and elements may have used one too. Put on one zero, their energies agreed within 0.13 meV per atom in nine of ten, but about one magnetic run in fifty ended in another state."}, "notes": ["DFT took every step of the relaxation. No distortion of lower symmetry was looked for, except any that an order of spins or orbitals brings, so the crystal may be unstable against one.", "The hull is built from a list of measured and predicted phases of these elements, in the same method. Most of those were relaxed by a learned potential and then loosely by DFT, which in a few left the potential's cell as it was.", "The energies of the metals with a U, and of O₂, F₂ and Cl₂, each have a shift that is fitted to measured formation enthalpies.", "In our tests on fluorides of Cr and Co, the method favoured the metal's higher valence by about 0.2 eV per metal atom, which bears on the energy above the hull.", "A label such as F1 counts that element's sites, in the structure's order.", "The formation energy is relative to Fe's fitted energy, bcc Nb and F₂'s fitted energy.", "r²SCAN+U can choose the wrong magnetic order, or give one to a crystal that really has none."], "caution": "Some of these results are doubtful; see the notes after them.", "structure": {"cell": {"a": 5.175, "b": 5.207, "c": 5.78, "alpha": 90.36, "beta": 119.16, "gamma": 118.04}, "sites": [["Fe", "1a", 0, 0, 0], ["Nb", "1g", 0, 0.5, 0.5], ["F", "2i", 0.1159, 0.2617, 0.7498], ["F", "2i", 0.1182, 0.3742, 0.2622], ["F", "2i", 0.5044, 0.1304, 0.2514]], "relaxed_in": "r²SCAN+U (U = 2.5 eV on Fe)", "before_relaxation": {"source": "a measured one from the Crystallography Open Database", "space_group": "P-1", "cell": {"a": 5.275, "b": 5.287, "c": 5.622, "alpha": 90.05, "beta": 117.87, "gamma": 119.26}, "sites": [["Fe", "1a", 0, 0, 0], ["Nb", "1g", 0, 0.5, 0.5], ["F", "2i", 0.1054, 0.2392, 0.751], ["F", "2i", 0.1152, 0.3544, 0.249], ["F", "2i", 0.4882, 0.1338, 0.249]]}}, "values": {"formation_energy_eV_per_atom": -2.992, "energy_above_hull_meV_per_atom": 2, "band_gap_eV": 0.66, "gap_is_direct": false, "least_direct_gap_eV": 0.8, "density_g_per_cm3": 3.82, "volume_Å3_per_atom": 14.29, "magnetic_order": "ferrimagnetic", "kind_of_order_is_decided_in_this_method": true, "net_moment_μB_per_formula_unit": 3.0, "dimensions_of_bonding": 3, "is_polar": false, "nearest_neighbours_Å": {"Nb–F": 1.97, "Fe–F": 2.0}, "neighbours": {"Fe": "6 F (2 at 2.00 and 4 at 2.10 Å) [FeF₆ octahedron]", "Nb": "6 F (4 at 1.97 and 2 at 2.02 Å) [NbF₆ octahedron, angles 86 to 94°]", "F1": "1 Nb at 1.97 Å and 1 Fe at 2.10 Å (Nb–F–Fe 147°)", "F2": "1 Nb at 1.97 Å and 1 Fe at 2.10 Å (Nb–F–Fe 145°)", "F3": "1 Fe at 2.00 Å and 1 Nb at 2.02 Å (Fe–F–Nb 143°)"}, "shortest_distances_of_other_pairs_Å": {"Fe–Nb": 3.82}, "lowest_mixture_of_other_formulas": [{"formula": "NbF5", "space_group": "C2/m", "share_of_atoms": 0.45, "formation_energy_eV_per_atom": -3.356, "structure_is_from": "the Materials Project"}, {"formula": "FeF2", "space_group": "P4_2/mnm", "share_of_atoms": 0.375, "formation_energy_eV_per_atom": -2.537, "structure_is_from": "the Materials Project"}, {"formula": "Nb2F5", "space_group": "Im-3m", "share_of_atoms": 0.175, "formation_energy_eV_per_atom": -3.037, "structure_is_from": "the Materials Project"}], "energy_above_that_mixture_meV_per_atom": 2}, "measured": ["Measured at an unlisted temperature: a = 5.275 Å, b = 5.287 Å, c = 5.622 Å, α = 90.05°, β = 117.87° and γ = 119.26° (Delobbe et al., Journal of Magnetism and Magnetic Materials, 1988; COD 1000246). The relaxed volume is 1.0% smaller. In the measured cell, the relaxed fractional coordinates put every atom within 0.12 Å of its measured place. One Fe atom's 6 nearest F in the measured crystal lie at a mean of 1.98 Å, and in the relaxed one the same atoms lie at a mean of 2.07 Å. One Nb atom's 6 nearest F in the measured crystal lie at a mean of 2.06 Å, and in the relaxed one the same atoms lie at a mean of 1.98 Å. Either the calculation or the measurement may be at fault, since published coordinates are often much less sure than the cell.", "Measured: volume 14.43 Å³/atom (diffraction)."], "notes_on_the_results": {"notes": ["Through its 6 F, Fe shares corners with 6 Nb. Through its 6 F, Nb shares corners with 6 Fe.", "No other structure of this formula was found to lie lower.", "Occupations of the d shells' natural orbitals, out of 1 for each spin, with U = 2.5 eV on Fe: Fe, majority 1.00 × 3, 0.99 × 2 and minority 0.99, 0.10, 0.06, 0.03 × 2.", "The electrons with a U may settle in several states, and this is the lowest that a search found in this cell.", "The band gap is indirect, from the zone-boundary point k = (0, 0, 0.5) to the zone-boundary point k = (−0.5, 0.5, 0.5). Both edges of the gap belong to the minority spin. The least direct gap within one spin lies at a point near k = (−0.36, 0.44, 0.54). Here k is in the reciprocal axes of the conventional cell.", "The crystal has moments on Nb, which has no U, and in our tests on such compounds the gap in r²SCAN+U was typically a third of HSE06's."]}, "run_times": {"relaxation_and_ground_state": ["r²SCAN+U single point, 12 runs (8 atoms): from 7 s (48 k-points, spin-polarised, light settings) to 32 s (4×4×4 k-mesh, spin-polarised) on 4 vCPUs (AMD EPYC), summing to 2.7 min.", "r²SCAN+U single point, 37 runs (spin-polarised): from 8 s (8 atoms, 180 k-points, light settings) to 24 s (8 atoms, 384 k-points) on 16 vCPUs (AMD EPYC), summing to 7.7 min.", "r²SCAN+U search for the lowest filling of the orbitals, 4 runs (8 atoms, 3×3×3 k-mesh, spin-polarised, light settings): 18 s to 1.8 min each on 4 vCPUs (AMD EPYC), summing to 4.0 min.", "r²SCAN+U relaxation, 6 runs (8 atoms, spin-polarised): from 16 s (180 k-points, 2 steps) to 58 s (5×5×5 k-mesh, 21 steps) on 16 vCPUs (AMD EPYC), summing to 3.0 min.", "r²SCAN+U single point with band energies, 3 runs (8 atoms, 7×7×7 k-mesh, spin-polarised): from 14 s (bands at 66 k-points) to 25 s (bands at 15 k-points) on 16 vCPUs (AMD EPYC), summing to 62 s.", "Together these used 3.6 vCPU-hours."]}}